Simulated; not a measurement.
{"formula": "Ba12Zn5In", "space_group": "Immm", "property": "Bader charges", "method": {"name": "r²SCAN, with Bader's analysis of the density", "program": "our DFT code", "known_error": "In our tests on over 100 crystals, our DFT code's and VASP's mean charges of an element differed by 0.01 e in the median, and by about 0.3 e at most, in perchlorates, where our DFT code's match a calculation with all the electrons."}, "notes": ["Sites are numbered by element in the order of the structure's list, and are given only where an element's atoms differ by 0.05 e or more.", "A Bader charge is not an oxidation state: in a salt it's usually smaller, and in an alloy it also counts how the atoms share the space.", "Our own script averages the atoms' charges, and gives any maximum of the density on a bond between two like atoms of a non-metal or metalloid to those atoms.", "The remaining notes are on the crystal's structure and ground state.", "r²SCAN can give a metal moments that are too large, or that the real one lacks, and can choose the wrong order."], "caution": "Some of these results are doubtful; see the notes after them.", "values": {"mean_charges_e": null}, "structure": {"cell": {"a": 11.213, "b": 11.828, "c": 11.996}, "sites": [["Ba", "8l", 0, 0.1778, 0.2453], ["Ba", "8m", 0.3127, 0, 0.3349], ["Ba", "8n", 0.2703, 0.172, 0], ["Zn", "2a", 0, 0, 0], ["Zn", "4g", 0, 0.3381, 0], ["Zn", "4j", 0.5, 0, 0.1042], ["In", "2c", 0.5, 0.5, 0]], "relaxed_in": "r²SCAN", "starting_structure": "a calculated one from the Alexandria database"}, "ground_state": {"method": "r²SCAN", "program": "our DFT code", "energy_above_hull_meV_per_atom": 41, "magnetic_order": "ferromagnetic"}, "notes_on_the_results": {"notes": ["A run for this analysis departs from the ground state's: a moment differs by 1.03 μB. So one of the two isn't converged, or they are in different states. For that reason its figures, which follow, don't count as the crystal's values.", "Bader charges, in e, as each element's mean: Ba +0.82, Zn −1.40 and In −2.11.", "The density has maxima away from the nuclei, whose 0.72 electrons per formula unit belong to no atom.", "Where an element's atoms differ, their charges by site are: Ba1 +0.77, Ba2 +0.82, Ba3 +0.86, Zn1 −1.72, Zn2 −1.38 and Zn3 −1.25.", "The atoms' regions have mean volumes, in Å³, of: Ba 40.5, Zn 44.1 and In 70.8. They leave out 2% of the cell, where the density is under 0.001 electrons per bohr³ or belongs to no atom."]}, "run_times": {"this_property": ["Our DFT code, r²SCAN single point with Bader charges, 2 runs (18 atoms, 192 k-points, spin-polarised): 6.2 to 27 min each on 16 vCPUs (AMD EPYC)."]}}